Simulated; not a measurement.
{"formula": "Sr2YCu4O8", "space_group": "Cmmm", "property": "electric field gradients and quadrupole couplings", "method": {"name": "r²SCAN", "program": "dft", "known_error": "In our tests on 74 crystals, none a known magnet or with a U, 83 quadrupole couplings lay typically 10% from the measured ones, but small ones can be far off, and in four salts with nearly degenerate d orbitals Fe's Mössbauer splittings were mostly 1.6 to 3 times too large."}, "notes": ["The gradients are for atoms at rest. Vzz is the tensor's principal value of largest size. A coupling is the size of eQVzz/h, for the isotope's tabulated quadrupole moment Q (Stone, IAEA, INDC(NDS)-0833, 2021). A site's number counts its element's sites in the structure's order.", "The gradients are those of the magnetic state, whose order, uneven filling of the orbitals or slight distortion can give a site a gradient or an asymmetry that the structure's symmetry forbids. Where it makes a site's atoms differ, the largest is given. An NQR line leaves out the hyperfine field of that order, which would split it.", "The remaining notes are on the crystal's structure and ground state.", "Without a U, r²SCAN can turn an insulating oxide or halide with moments into a metal.", "r²SCAN can give a metal moments that are too large, or that the real one lacks, and can choose the wrong order."], "caution": "Some of these results are doubtful; see the notes after them.", "structure": {"cell": {"a": 3.838, "b": 26.408, "c": 3.743}, "sites": [["Sr", "4i", 0, 0.1351, 0], ["Y", "2a", 0, 0, 0], ["Cu", "4j", 0, 0.2871, 0.5], ["Cu", "4j", 0, 0.4368, 0.5], ["O", "4i", 0, 0.4459, 0], ["O", "4j", 0, 0.0553, 0.5], ["O", "4j", 0, 0.2158, 0.5], ["O", "4j", 0, 0.3558, 0.5]], "relaxed_in": "r²SCAN", "starting_structure": "a calculated one, made by putting other elements into a structure from the Materials Project or the Crystallography Open Database and relaxing it with the learned potential PET-OMat"}, "values": {"sites": {"Sr": {"Vzz_1e21_V_per_m2": 4.85, "asymmetry": 0.6, "isotope": "87Sr", "quadrupole_coupling_size_MHz": 35.8, "highest_NQR_line_MHz": 5.79}, "Y": {"Vzz_1e21_V_per_m2": -3.14, "asymmetry": 0.35}, "Cu1": {"Vzz_1e21_V_per_m2": 5.39, "asymmetry": 0.69, "Vzz_axis": "along a (towards a neighbouring O)", "isotope": "63Cu", "quadrupole_coupling_size_MHz": 28.7, "highest_NQR_line_MHz": 15.4}, "Cu2": {"Vzz_1e21_V_per_m2": -6.81, "asymmetry": 0.09, "Vzz_axis": "along b", "isotope": "63Cu", "quadrupole_coupling_size_MHz": 36.2, "highest_NQR_line_MHz": 18.1}, "O1": {"Vzz_1e21_V_per_m2": 10.4, "asymmetry": 0.27, "isotope": "17O", "quadrupole_coupling_size_MHz": 6.46, "highest_NQR_line_MHz": 1.91}, "O2": {"Vzz_1e21_V_per_m2": 10.5, "asymmetry": 0.26, "isotope": "17O", "quadrupole_coupling_size_MHz": 6.47, "highest_NQR_line_MHz": 1.91}, "O3": {"Vzz_1e21_V_per_m2": 11.0, "asymmetry": 0.8, "isotope": "17O", "quadrupole_coupling_size_MHz": 6.79, "highest_NQR_line_MHz": 1.86}, "O4": {"Vzz_1e21_V_per_m2": 11.4, "asymmetry": 0.28, "isotope": "17O", "quadrupole_coupling_size_MHz": 7.04, "highest_NQR_line_MHz": 2.08}}}, "ground_state": {"method": "r²SCAN", "program": "dft", "energy_above_hull_meV_per_atom": 19, "magnetic_order": "antiferromagnetic"}, "notes_on_the_results": {"notes": ["By Löwdin's projections, Cu1's d orbitals hold 9.29 electrons, and dxy + dx²−y² − (dxz + dyz)/2 − dz² is +0.22, with z along the axis of Vzz; Cu2's d orbitals hold 9.29 electrons, and dxy + dx²−y² − (dxz + dyz)/2 − dz² is −0.44, with z along the axis of Vzz. These counts move charge from anions to cations, so they compare only between sites with like neighbours, and to about 0.03 electron. A positive imbalance makes Vzz more positive, but uneven p orbitals, which aren't counted, often outweigh it.", "At Sr, Y, O1, O2, O3 and O4, a coarser mesh of k-points may change the gradient by up to a quarter, or by 0.04 × 10²¹ V/m² where it is small."]}, "run_times": {"this_property": ["r²SCAN single point with electric field gradients, 2 runs (30 atoms, spin-polarised): 69 s (147 k-points) and 80 s (300 k-points) on 16 vCPUs (AMD EPYC).", "r²SCAN single point (30 atoms, 242 k-points, spin-polarised): 85 s on 16 vCPUs (AMD EPYC).", "Together these used 62 vCPU-minutes."]}}